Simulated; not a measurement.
{"formula": "Na2NiO3", "space_group": "Fddd", "property": "orbital make-up of the electronic states", "method": {"name": "r²SCAN+U (U = 2.4 eV on Ni), with Löwdin's projections of the states", "program": "our DFT code", "known_error": "In our tests on eleven compounds of Cr to Ni, VASP's U, which acts on other orbitals than our DFT code's, gave the d states 1 to 9 points more of the valence edge, in one made the lowest empty state another band's, and moved the d states' centre up by up to 0.4 eV and the anion's p down by up to 0.6 in the five where those were compared, while another choice of orbitals often changes a share by 10 to 60% of itself."}, "notes": ["Our DFT code projects the states on free atoms' orbitals, made orthogonal by Löwdin's method, and our own script averages over energy, so counts and shares are approximate.", "A shell's centre is the mean energy of the middle 80% of its filled states, over all its element's atoms, and its marks are the means around their 10% and 90% points. Its count includes its share of the bonds, so a formally empty shell has one too.", "What a shell has below the lowest energy that is counted, as in the 2s bands of N, O and F, is left out, so its count can be short.", "Energies are from the valence-band top, and states are counted down to −12 eV. A shell may have gaps between its marks, so its centre is a mean and needn't be a level. Weight in a distant band can pull a mark far out, and the centre too.", "The U lowers the filled states of the shell that it acts on and raises the empty ones, so these figures depend on its size.", "The shares of the highest filled and the lowest empty state are means over any states that are degenerate with them. Those within 0.3 eV can differ, since a flatter band nearby can outweigh that state.", "The rest of the states lies in shells that aren't named, such as most elements' outer s, or in no orbital, as between the atoms. Most metals' empty p shells aren't projected on, so their neighbours' counts and shares take in part of that weight.", "The remaining notes are on the crystal's structure and ground state.", "In a compound of low-spin Fe, Co or Ni without moments, the gap in r²SCAN+U can be too wide as well as too narrow."], "caution": "The crystal's structure or ground state is in some doubt; see the notes after the results.", "structure": {"origin_choice": 2, "cell": {"a": 6.253, "b": 8.578, "c": 17.617}, "sites": [["Na", "16g", 0.125, 0.125, 0.0473], ["Na", "16g", 0.125, 0.125, 0.3688], ["Ni", "16g", 0.125, 0.125, 0.5413], ["O", "16e", 0.4308, 0.125, 0.125], ["O", "32h", 0.0995, 0.3497, 0.7181]], "relaxed_in": "r²SCAN+U (U = 2.4 eV on Ni)", "starting_structure": "a guess, made by putting other elements into another crystal's structure, and relaxing or resizing it with learned potentials"}, "values": {"filled_shells": {"Ni 3d": {"electrons_per_atom": 8.0, "centre_eV": -3.27, "lower_mark_eV": -4.8, "upper_mark_eV": -0.9}, "O 2p": {"electrons_per_atom": 5.0, "centre_eV": -2.03, "lower_mark_eV": -4.6, "upper_mark_eV": -0.3}}, "shares_within_0.3_eV_of_the_valence_band_top_percent": {"O 2p": 85, "Ni 3d": 13, "the rest": 2}, "shares_within_0.3_eV_of_the_conduction_band_bottom_percent": {"Ni 3d": 48, "O 2p": 46, "the rest": 6}, "shares_of_the_highest_filled_state_percent": {"O 2p": 91, "Ni 3d": 7, "the rest": 1}, "shares_of_the_lowest_empty_state_percent": {"Ni 3d": 49, "O 2p": 42, "the rest": 9}}, "ground_state": {"method": "r²SCAN+U", "program": "our DFT code", "energy_above_hull_meV_per_atom": 30, "magnetic_order": "none"}, "notes_on_the_results": {"notes": ["The remaining notes are on the crystal's structure and ground state.", "Another structure of this formula, one from the Materials Project in space group C2/m, lies 8 meV per atom below the crystal."]}, "run_times": {"this_property": ["Our DFT code, r²SCAN+U single point with density of states (24 atoms, 5×5×5 k-mesh, 12×12×12 k-mesh for the density of states): 2.0 min on 16 vCPUs (Intel Xeon)."]}}